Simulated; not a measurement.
{"formula": "Mg2TiTa2N6", "space_group": "C2/m", "property": "band gap under pressure", "method": {"name": "r²SCAN, from cells of slightly less and more volume with the shape and atoms relaxed, at 0 K", "program": "dft", "known_error": "In our tests of r²SCAN on nine mostly stiff crystals without moments, the gap's dE/d ln V was on average 1.0 eV from the measured one and its dE/dP 7 meV per GPa, though a soft crystal's error per GPa can be many times that."}, "notes": ["The slopes leave out spin–orbit coupling, which can change them."], "caution": "Some of these results are doubtful; see the notes after them.", "values": {"gap_slope_with_pressure_meV_per_GPa": -8.5, "gap_slope_with_log_volume_eV": 1.51, "least_direct_gap_slope_with_log_volume_eV": 0.74, "hydrostatic_bulk_modulus_GPa": 178}, "structure": {"cell": {"a": 5.28, "b": 9.208, "c": 5.334, "beta": 108.17}, "sites": [["Mg", "4g", 0, 0.1656, 0], ["Ti", "2c", 0, 0, 0.5], ["Ta", "4h", 0, 0.3355, 0.5], ["N", "4i", 0.2496, 0, 0.2834], ["N", "8j", 0.2324, 0.1732, 0.7223]], "relaxed_in": "r²SCAN", "starting_structure": "a calculated one from the Alexandria database"}, "ground_state": {"method": "r²SCAN", "program": "dft", "energy_above_hull_meV_per_atom": 79, "band_gap_eV": 1.08, "band_gap_with_spin_orbit_eV": 1.05, "magnetic_order": "none"}, "notes_on_the_results": {"notes": ["With 2% less and more volume (steps of 0.02 in ln V), and the shape and atoms relaxed, the pressure changes by +3.72 and −3.40 GPa, which is a bulk modulus of 178 GPa. Each 1% of volume changes a by 0.23%, b by 0.28% and c by 0.44%, and the angles too.", "The r²SCAN gap changes by −31 meV when squeezed and by +29 meV when stretched, so dE/d ln V is 1.51 eV and dE/dP is −8.5 meV per GPa.", "The least direct gap changes by −16 meV when squeezed and by +14 meV when stretched, so its dE/d ln V is 0.74 eV and its dE/dP is −4.2 meV per GPa.", "A slope of under 1 eV in the volume is within the method's error, so even its sign is unsure.", "The remaining notes are on the crystal's structure and ground state.", "At its size, the gap in r²SCAN is typically 20 to 40% too narrow, by our tests, and can be under half the real one."]}, "run_times": {"this_property": ["r²SCAN relaxation in a fixed cell, 7 runs (11 atoms, 288 k-points): from 6 s (2 steps) to 21 s (5 steps) on 16 vCPUs, summing to 86 s.", "r²SCAN single point with band energies, 3 runs (11 atoms, 80 k-points): from 13 s to 14 s (both of those: bands at 69 k-points) on 4 vCPUs (Intel Xeon), summing to 41 s.", "Together these used 26 vCPU-minutes."]}}